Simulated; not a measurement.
{"formula": "SbP2O6F", "space_group": "C2/c", "property": "dielectric response", "method": {"name": "r²SCAN perturbation theory, at 0 K", "program": "dft", "known_error": "In our tests against measurements, in r²SCAN, electronic permittivities of main-group and closed-shell compounds were typically 4% too high (65 crystals)."}, "notes": ["The indices and the reflectance, at normal incidence, hold well below the gap and above the vibrations, and the polarisability is by Clausius and Mossotti's relation. A single permittivity is a mean over directions, and the single index and the reflectance follow from the mean electronic permittivity. The principal indices are listed lowest first, and the birefringence is their spread.", "Tensors have x along a and y in the plane of a and b, and a Born tensor is that of the atom at its site's listed position, with a row for each direction of the field. An element's sites are numbered in the structure's order.", "The listed frequencies are harmonic, at Γ and transverse, with each degenerate set given once, and a negative one is imaginary. Stability away from Γ wasn't calculated.", "The values leave out spin–orbit coupling.", "The remaining notes are on the crystal's structure and ground state.", "The gap in r²SCAN is typically 20 to 30% too narrow, by our tests."], "caution": "The crystal's structure or ground state is in some doubt; see the notes after the results.", "values": {"static_permittivity": null, "electronic_permittivity": 2.75, "ionic_permittivity": null, "refractive_index": 1.66, "principal_refractive_indices": [1.607, 1.659, 1.706], "birefringence": 0.099, "reflectance_below_the_gap": 0.061, "electronic_polarisability_Å3_per_formula_unit": 13.5, "static_permittivity_tensor": null, "electronic_permittivity_tensor": [[2.91, 0, -0.02], [0, 2.58, 0], [-0.02, 0, 2.75]], "born_charges_e": [{"site": "Sb", "mean": 4.46, "tensor": [[5.5, 0, -0.44], [0, 3.41, 0], [-0.39, 0, 4.45]]}, {"site": "P", "mean": 3.9, "tensor": [[3.89, 0.66, 0.24], [-0.8, 4.04, 0.52], [0.04, -0.16, 3.78]]}, {"site": "O1", "mean": -1.87, "tensor": [[-2.69, 1.01, -0.8], [1.18, -1.74, 0.43], [-0.73, 0.52, -1.17]]}, {"site": "O2", "mean": -1.6, "tensor": [[-2.06, -0.9, -0.4], [-0.68, -1.62, -0.36], [-0.37, -0.28, -1.11]]}, {"site": "O3", "mean": -1.85, "tensor": [[-1.3, 0.43, 0.54], [0.39, -2.12, -0.98], [0.58, -1.01, -2.12]]}, {"site": "F", "mean": -1.63, "tensor": [[-1.18, 0, 1.27], [0, -0.52, 0], [1.36, 0, -3.19]]}], "infrared_active_frequencies_cm-1": [-211, 103, 123, 131, 154, 160, 185, 195, 236, 255, 280, 317, 380, 385, 445, 497, 497, 560, 597, 686, 787, 918, 1047, 1067, 1111, 1261, 1306], "permittivity_that_each_adds": null, "other_optical_frequencies_cm-1": [-212, 42, 43, 74, 78, 123, 144, 174, 181, 195, 203, 218, 264, 281, 345, 387, 392, 456, 483, 505, 574, 599, 693, 795, 918, 1009, 1073, 1136, 1262, 1269], "highest_polar_longitudinal_frequency_cm-1": 1341}, "structure": {"cell": {"a": 13.266, "b": 11.79, "c": 4.379, "beta": 116.12}, "sites": [["Sb", "4e", 0, 0.2394, 0.25], ["P", "8f", 0.2348, 0.0802, 0.5316], ["O", "8f", 0.1121, 0.1094, 0.4162], ["O", "8f", 0.1782, 0.3378, 0.265], ["O", "8f", 0.2485, 0.4583, 0.7903], ["F", "4e", 0, 0.7906, 0.25]], "relaxed_in": "r²SCAN", "starting_structure": "a calculated one from the Alexandria database"}, "ground_state": {"method": "r²SCAN", "program": "dft", "energy_above_hull_meV_per_atom": 41, "magnetic_order": "none"}, "notes_on_the_results": {"notes": ["The static permittivity is too unsure to count as a result. A vibration at Γ is imaginary, at 212i cm⁻¹, so in r²SCAN the crystal would distort, unless zero-point motion or heat holds it. The ions' response holds only at a minimum. Moving the atoms along the vibration at 212i cm⁻¹ would lower the space group to P-1. From the electrons and the real vibrations alone, the static permittivity would be 5.30 along b, and from 4.51 to 8.99 in the plane of a and c, with a mean of 6.27. That leaves out a polar vibration that came out imaginary or at zero, so a real crystal's value may be far higher for a field along that vibration's dipole.", "The lowest optical vibration's kinetic energy is 72% F and 24% Sb, and the highest one's 58% O and 42% P.", "The structure's symmetry forbids piezoelectricity.", "The remaining notes are on the crystal's structure and ground state.", "The crystal's relaxation moved far from the starting structure."]}, "run_times": {"this_property": ["r²SCAN DFPT Γ-point phonons, permittivity and Born charges with their ground state (20 atoms, 30 k-points, further k-points of its own for the field's response): 47 s on 16 vCPUs (Intel Xeon)."]}}